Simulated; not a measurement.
{"formula": "Li2PdO2", "space_group": "Immm", "property": "point defect", "of": {"defect": "O vacancy"}, "method": {"name": "HSE06 supercell at one k-point, with the atoms held where r²SCAN left them after a search in PBEsol, and corrected for its size", "program": "VASP 6.6.1, with our DFT code for the band gap and the permittivities, and pydefect 0.10.1 for the correction", "known_error": "Seven anion vacancies' levels were 0.5 eV from measured ones on average."}, "notes": ["Charges from +2 to −2 were calculated, in a supercell of 80 atoms whose images lie 9.6 Å apart. There, at one mean-value k-point, away from Γ, VASP relaxed ten defect structures with PBEsol, and then, with r²SCAN, the best at each charge that the defect held. A relaxation stops, often at its first step in the second functional, once it is predicted to gain under 4 meV more in the first or 8 meV in the second, and that gain is counted. One that runs out of steps may have up to 50 meV left. The size correction (after Kumagai and Oba) uses a static permittivity of 5.7 to 14.4 by axis.", "The remaining notes are on the crystal's structure and ground state.", "In our tests on compounds of Rh, Ir, Pd, Pt or Au with oxygen or a halogen, the gap in r²SCAN was typically 30 to 50% narrower than HSE06's, which may itself be too wide."], "caution": "Some of these results are doubtful; see the notes after them.", "values": {"host_band_gap_eV": 3.2, "stable_charges": [1, 0, -1], "transition_levels": [{"charges": "+1/0", "above_valence_band_eV": 0.4, "below_conduction_band_eV": 2.8}, {"charges": "0/-1", "above_valence_band_eV": 2.47, "below_conduction_band_eV": 0.73}]}, "structure": {"cell": {"a": 2.991, "b": 3.743, "c": 9.203}, "sites": [["Li", "4i", 0, 0, 0.2992], ["Pd", "2a", 0, 0, 0], ["O", "4j", 0.5, 0, 0.1509]], "relaxed_in": "r²SCAN", "starting_structure": "a measured one from the Crystallography Open Database"}, "ground_state": {"method": "r²SCAN", "program": "our DFT code", "energy_above_hull_meV_per_atom": 0, "magnetic_order": "none"}, "notes_on_the_results": {"notes": ["VASP then ran HSE06 on three of the defect's structures and on the perfect cell, with the atoms held. Those are the states that were stable in r²SCAN or might become so, and the hybrid hasn't tested any other charge. The valence-band top is the perfect cell's highest level, moved by r²SCAN's step from its k-point to the true top, and the gap of 3.2 eV is HSE06's by our DFT code.", "As the Fermi level rises through the gap, the defect's charge goes from +1 to 0, then −1. (+1/0) lies 0.40 eV above the valence-band top and 2.80 eV below the conduction-band bottom. (0/−1) lies 2.47 eV above the valence-band top and 0.73 eV below the conduction-band bottom.", "Counting from the valence-band top, the study from r²SCAN's energies, in the same gap, has (0/−1) at 2.45 eV.", "At a charge of +1, with one unpaired electron and 72% of the atoms' spin on two Pd and two O, its 4 nearest Li (at first 1.93 to 2.02 Å away) move by up to 0.2 Å outwards, and its 2 nearest Pd (at first 2.04 Å away) move about 0.1 Å inwards. At a charge of 0, its 4 nearest Li (at first 1.93 to 2.02 Å away) move by up to 0.2 Å outwards, and its 2 nearest Pd (at first 2.04 Å away) move about 0.15 Å inwards. At a charge of −1, with one unpaired electron and 77% of the atoms' spin on two Pd, its 4 nearest Li (at first 1.93 to 2.02 Å away) move by up to 0.2 Å outwards, and its 2 nearest Pd (at first 2.04 Å away) move about 0.2 Å inwards.", "At a charge of +1, HSE06 leaves a force of 1.3 eV/Å, net of any in the perfect cell, on an atom, so that state might gain up to some tenths of an eV by relaxing.", "In the study in r²SCAN, the last hole at a charge of +1 is bound hardly more deeply, if at all, than one that traps itself in the perfect crystal, which gains perhaps 0.23 eV with its self-interaction avoided. So it may belong or pass to the host, and that charge may not be stable. In such a compound of Pd, HSE06's gap may be too wide as well as too narrow, and the levels' depths err with it."]}, "run_times": {"this_property": ["Our DFT code, r²SCAN single point (5 atoms, 200 k-points): 5 s on 4 vCPUs (AMD EPYC).", "Our DFT code, HSE06 single point with band energies (5 atoms, 243 k-points, bands at 6 k-points): 20 s on 16 vCPUs (AMD EPYC).", "Our DFT code, r²SCAN single point with band energies (5 atoms, 384 k-points, bands at 4 k-points): 7 s on 4 vCPUs (AMD EPYC).", "Our DFT code, r²SCAN DFPT Γ-point phonons, permittivity and Born charges with their ground state (5 atoms, 320 k-points, further k-points of its own for the field's response): 16 s on 16 vCPUs (AMD EPYC).", "pydefect, finite-size charge corrections, 13 runs: 2 to 3 s each on 4 vCPUs, summing to 29 s.", "Its runs, timed or not, include those on the perfect crystal, and the semilocal search for the defect's structures."]}}